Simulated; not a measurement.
{"formula": "Mg4Pd3", "space_group": "R-3", "property": "Bader charges", "method": {"name": "r²SCAN, with Bader's analysis of the density", "program": "our DFT code", "known_error": "In our tests on over 100 crystals, our DFT code's and VASP's mean charges of an element differed by 0.01 e in the median, and by about 0.3 e at most, in perchlorates, where our DFT code's match a calculation with all the electrons."}, "notes": ["Sites are numbered by element in the order of the structure's list, and are given only where an element's atoms differ by 0.05 e or more.", "A Bader charge is not an oxidation state: in a salt it's usually smaller, and in an alloy it also counts how the atoms share the space.", "Our own script averages the atoms' charges, and gives any maximum of the density on a bond between two like atoms of a non-metal or metalloid to those atoms.", "Electrons between the atoms, as in an electride, count as an atom's unless the density has a maximum there."], "structure": {"cell": {"a": 11.946, "c": 5.556}, "sites": [["Mg", "3a", 0, 0, 0], ["Mg", "3b", 0, 0, 0.5], ["Mg", "18f", 0.051, 0.2505, 0.1757], ["Pd", "18f", 0.05, 0.2323, 0.6797]], "relaxed_in": "r²SCAN", "starting_structure": "a calculated one from the Alexandria database"}, "values": {"mean_charges_e": {"Mg": 1.54, "Pd": -2.06}, "charges_of_unlike_sites_e": {"Mg1": 1.41, "Mg2": 1.54, "Mg3": 1.56}, "mean_basin_volumes_Å3": {"Mg": 6.0, "Pd": 30.2}}, "ground_state": {"method": "r²SCAN", "program": "our DFT code", "energy_above_hull_meV_per_atom": 19, "magnetic_order": "none"}, "run_times": {"this_property": ["Our DFT code, r²SCAN single point with Bader charges (14 atoms, 490 k-points): 15 s on 16 vCPUs (AMD EPYC)."]}}